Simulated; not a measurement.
{"title": "The binding of Ta–H pairs in Cu", "host": {"structure": "face-centred cubic", "space_group": "Fm-3m (225)", "sites_in_the_supercell": 108, "its_shortest_side_Å": 10.7}, "method": "Plane-wave PAW DFT in VASP 6.6.1, at 0 K and with no zero-point energy, in one periodic supercell of the ideal crystal. The learned potential PET-MAD proposed starts, and r²SCAN relaxed them. PBEsol and RPBE are single points on those structures, scaled to each one's own volume, and might themselves prefer others. All three share r²SCAN's corrections for a denser k-mesh and for elastic images. Relaxations were at a fixed lattice, at 420 eV on a 2×2×2 shifted mesh. The pairs' began shaken, and any symmetry that they nearly ended with was then made exact. The guests' values are from final single points at 500 eV, on a 4×4×4 shifted mesh, with Gaussian smearing of 0.2 eV extrapolated to none. The denser mesh is 6×6×6 shifted, with r²SCAN's density held, so VASP warns of its stress and forces, which aren't used. The potential relaxed 33 placings of the pair, and r²SCAN 5 of those: the nearest few, and the potential's lowest. So a lower form, or a bound one further apart, can have been missed. Of the forms that the potential's lowest led to, 1 lay over 0.12 eV above r²SCAN's lowest at the relaxations' settings, and went no further. Sites are compared without the correction for images, with a replaced atom going to the bulk. Alone, Ta was relaxed with spin. No lone moment over 0.15 μB lasted, and the pairs ran without spin. A run with spin began with a few cycles of PBEsol+U, which aren't meant to converge, so that its moments started full. No value has a U.", "definitions": "A binding energy is the total energy of the two lone guests' cells, less that of the pair's cell and the perfect one, so it's positive where they attract. It's corrected for each cell's elastic energy with its periodic images, by point dipoles in an anisotropic continuum, from r²SCAN's stresses and stiffness in all three methods. Each guest is on the site that r²SCAN found lowest for it alone, of those listed as tried, and may shift in a pair. Only the lowest place of each sort is given, and another, such as a second kind of void, can lie within 0.03 eV. The host lacks only the atoms that the guests replace. No further vacancy, antisite or third guest takes part, and nothing precipitates, though any of those may lie far lower. Spins are collinear, with no spin–orbit coupling. A relaxation volume is that by which the free crystal would swell, and a moment is that in the atom's own sphere. A guest's neighbours are the host's atoms up to 0.35 Å beyond its nearest. A lone guest's offset of under 0.1 Å from its site may only be left from a shaken start.", "lab_check": "Pairs of a substitutional and an interstitial guest missed our mark against measurements. For O with Ti, V and Ta in Nb, r²SCAN binds too weakly by 0.19, 0.14 and 0.24 eV (27, 25 and 80%), so its mean error is 37% of their mean binding, where the mark was 30%. The signs and the order are right. Those measurements (Lauf and Altstetter, Acta Metall. 27, 1979) rest on a model of trapping in alloys of a few per cent. No other host, and no interstitial but O, was checked.", "known_errors": "The cell's size is probably the largest error. Going from 108 to 256 atoms moved r²SCAN's binding energy of the closest pair by 0.004 eV (2%) for Al–Al in Cu and 0.005 (10%) for Cu–Cu in Al, but by 0.08 (48%) for Ti–O in Al, whose greatest fell by 0.06 (60%). So one of under about 0.1 eV may be the cell's, even where the methods agree. Relaxing at the coarser settings can leave 0.02 eV, which is 20% of a weak binding of 0.1 eV. In five cases, denser meshes moved r²SCAN's by up to 0.024 eV (at most 14% of a case's largest), and the other two methods', with the shared correction, by up to 0.04 (at most 42%). In two, a higher cutoff with harder datasets moved them by up to 0.008 eV (5%). Those tests moved a lone guest's relaxation volume by up to 1.3 Å³ (20%). A harder search with the same potential, from another seed, found no lower pair in 6 of 6 cases. All these tests were in Al or Cu, but for one of the self-consistent mesh in Mo. Halving the smearing moves a binding energy by 0.005 eV on average (5% of a weak one), and by up to 0.025. No second code has repeated these values.", "host's_volume_per_atom_Å³": {"r²SCAN": 11.39, "PBEsol": 11.31, "RPBE": 12.41}, "lone_guests_in_r²SCAN": {"Ta": {"site": "in place of Cu", "neighbours_Å": "12 Cu at 2.59", "off_its_site_Å": 0.0, "Bader_charge": 1.16, "moment_μB": 0.0, "relaxation_volume_Å³": 7.9, "principal_elastic_dipoles_eV": [8.1, 8.1, 8.1]}, "H": {"site": "between the sites", "other_sites_tried_eV_above_it": {"off-centre in a vacancy of Cu": 0.87}, "neighbours_Å": "6 Cu at 1.83", "Bader_charge": -0.28, "relaxation_volume_Å³": 2.7, "principal_elastic_dipoles_eV": [2.7, 2.7, 2.7]}}, "pairs": [{"distance_Å": 1.91, "binding_energy_eV": {"r²SCAN": -0.059, "PBEsol": -0.135, "RPBE": 0.01}, "of_which_the_corrections_eV": {"for_images": 0.018, "to_the_densest_mesh": 0.006}, "r²SCAN": {"shared_neighbours": 3, "change_in_relaxation_volume_Å³": 1.6, "host's_largest_move_Å": 0.18, "Ta": {"neighbours_Å": "3 Cu at 2.58, 6 Cu at 2.60, 3 Cu at 2.69", "off_its_site_Å": 0.03, "Bader_charge": 1.22}, "H": {"neighbours_Å": "3 Cu at 1.64", "Bader_charge": -0.36}}}, {"distance_Å": 1.98, "binding_energy_eV": {"r²SCAN": 0.053, "PBEsol": 0.03, "RPBE": 0.099}, "of_which_the_corrections_eV": {"for_images": 0.012, "to_the_densest_mesh": 0.018}, "r²SCAN": {"shared_neighbours": 4, "change_in_relaxation_volume_Å³": 0.5, "host's_largest_move_Å": 0.1, "Ta": {"neighbours_Å": "4 Cu at 2.57, 4 Cu at 2.59, 4 Cu at 2.65", "off_its_site_Å": 0.06, "Bader_charge": 1.18}, "H": {"neighbours_Å": "1 Cu at 1.75, 4 Cu at 1.87", "Bader_charge": -0.36}}}, {"distance_Å": 3.21, "binding_energy_eV": {"r²SCAN": -0.151, "PBEsol": -0.141, "RPBE": -0.127}, "of_which_the_corrections_eV": {"for_images": 0.01, "to_the_densest_mesh": 0.006}, "r²SCAN": {"shared_neighbours": 3, "change_in_relaxation_volume_Å³": 0.1, "host's_largest_move_Å": 0.08, "Ta": {"neighbours_Å": "3 Cu at 2.56, 6 Cu at 2.59, 3 Cu at 2.63", "off_its_site_Å": 0.05, "Bader_charge": 1.16}, "H": {"neighbours_Å": "3 Cu at 1.80, 3 Cu at 1.86", "Bader_charge": -0.26}}}, {"distance_Å": 4.05, "binding_energy_eV": {"r²SCAN": 0.035, "PBEsol": 0.026, "RPBE": 0.043}, "of_which_the_corrections_eV": {"for_images": 0.009, "to_the_densest_mesh": 0.002}, "r²SCAN": {"shared_neighbours": 1, "change_in_relaxation_volume_Å³": 0.2, "host's_largest_move_Å": 0.07, "Ta": {"neighbours_Å": "4 Cu at 2.58, 6 Cu at 2.59, 2 Cu at 2.60", "off_its_site_Å": 0.02, "Bader_charge": 1.16}, "H": {"neighbours_Å": "1 Cu at 1.80, 1 Cu at 1.82, 1 Cu at 1.83, 2 Cu at 1.84, 1 Cu at 1.85", "Bader_charge": -0.29}}}], "greatest_binding_energy_of_these_eV": {"r²SCAN": 0.053, "PBEsol": 0.03, "RPBE": 0.099}, "the_methods'_agreement": {"r²SCAN's_lowest_form_within_0.15_Å_of_the_closest": "attracts in r²SCAN, PBEsol and RPBE", "each_method's_lowest_form": "attracts in r²SCAN, PBEsol and RPBE", "methods_that_prefer_another_form_than_r²SCAN's_by_over_0.02_eV": "none"}, "pairing_constant": {"about": "The number of pairs over the product of the lone guests' numbers, all three counted per host atom, in a dilute solution at equilibrium. It's summed over the listed forms that bind, each by its number of orientations, and has no vibrational or magnetic entropy, so it's good only to an order of magnitude at best. It's less sure where a lone guest rattles on its site, as F does in Cu, whose 24 orientations could as well count as one. The guests may not move fast enough to reach it.", "log10_at_100_°C": {"r²SCAN": 2.0, "PBEsol": 1.8, "RPBE": 2.4}, "log10_at_400_°C": {"r²SCAN": 1.8, "PBEsol": 1.7, "RPBE": 2.0}}, "atoms_near_r²SCAN's_lowest_pair_Å": "Ta 0.00 0.00 0.00; H 0.00 0.00 1.98; Cu 0.00 0.00 3.74; Cu 1.86 0.00 1.88; Cu -1.86 0.00 1.88; Cu 0.00 1.86 1.88; Cu 0.00 -1.86 1.88; Cu 1.85 0.00 -1.79; Cu -1.85 0.00 -1.79; Cu 0.00 1.85 -1.79; Cu 0.00 -1.85 -1.79; Cu 1.83 1.83 0.05; Cu -1.83 1.83 0.05; Cu 1.83 -1.83 0.05; Cu -1.83 -1.83 0.05; Cu 1.80 1.80 3.66; Cu -1.80 1.80 3.66; Cu 1.80 -1.80 3.66; Cu -1.80 -1.80 3.66", "run_times": ["a reference's energy against its size, by r²SCAN in VASP (1 atoms): 138 s on 32 vCPUs (AMD EPYC).", "a reference's energy against its size, by PBEsol in VASP (1 atoms): 50 s on 32 vCPUs (AMD EPYC).", "a reference's energy against its size, by RPBE in VASP (1 atoms): 55 s on 32 vCPUs (AMD EPYC).", "a relaxation by r²SCAN at the quick settings, in VASP, 12 runs (108 to 109 atoms): 539 to 4,683 s each on 32 vCPUs (AMD EPYC, Intel Xeon).", "the strained host, for its stiffness, by r²SCAN in VASP, 6 runs (1 atoms): 391 to 592 s each on 32 vCPUs (AMD EPYC).", "tests of the perfect cell for a distortion and a moment, by r²SCAN in VASP (108 atoms): 4,659 s on 32 vCPUs (AMD EPYC).", "a single point by r²SCAN at the final settings, and on a denser mesh with its density held, in VASP, 8 runs (108 to 109 atoms): 1,331 to 7,228 s each on 32 vCPUs (AMD EPYC, Intel Xeon).", "a search with the learned potential PET-MAD, 6 runs: 27 to 133 s each on 8 vCPUs (AMD EPYC, Intel Xeon).", "a single point by PBEsol at the final settings, in VASP, 7 runs (108 to 109 atoms): 366 to 1,471 s each on 32 vCPUs (AMD EPYC, Intel Xeon).", "a single point by RPBE at the final settings, in VASP, 7 runs (108 to 109 atoms): 449 to 2,426 s each on 32 vCPUs (AMD EPYC)."]}